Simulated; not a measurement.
{"formula": "Ta4NiRh", "space_group": "I422", "property": "relaxed structure and formation energy", "method": {"name": "r²SCAN", "program": "dft", "known_error": "On alloys and other crystals with few anions or none in our tests, it missed measured formation enthalpies by 0.05 eV per atom and volumes by 1.5% on average. Its competing phases and elements may have used any of our builds. Put on one zero, their energies agreed within 0.13 meV per atom in nine of ten, but about one magnetic run in fifty ended in another state."}, "notes": ["A learned potential took the relaxation's first steps, and DFT finished it. No distortion of lower symmetry was looked for, except any that an order of spins or orbitals brings, so the crystal may be unstable against one.", "The values with spin–orbit coupling rest on a further run, with no atom moved. All the others leave it out.", "The hull is built from a list of measured and predicted phases of these elements, in the same method. Most of those were relaxed by a learned potential and then loosely by DFT, which in a few left the potential's cell as it was.", "In our tests the cohesive energies of 22 transition metals missed by 0.4 eV per atom on average, and a compound carries its elements' errors in proportion.", "The states at the Fermi level are averaged over about 0.1 eV.", "The formation energy is relative to bcc Ta, ferromagnetic fcc Ni and fcc Rh.", "Our list of phases has no other structure of this formula, so none was compared."], "structure": {"cell": {"a": 6.243, "c": 4.992}, "sites": [["Ta", "8j", 0.3425, 0.8425, 0.25], ["Ni", "2a", 0, 0, 0], ["Rh", "2b", 0, 0, 0.5]], "relaxed_in": "r²SCAN", "before_relaxation": {"source": "a guess, made by putting other elements into another crystal's structure, and relaxing or resizing it with learned potentials", "space_group": "I422", "cell": {"a": 6.271, "c": 5.005}, "sites": [["Ta", "8j", 0.342, 0.842, 0.25], ["Ni", "2a", 0, 0, 0], ["Rh", "2b", 0, 0, 0.5]]}}, "values": {"formation_energy_eV_per_atom": -0.296, "energy_above_hull_meV_per_atom": 42, "cohesive_energy_eV_per_atom": 7.28, "band_gap_eV": 0.0, "states_at_fermi_level_per_eV_per_atom": 0.77, "unenhanced_sommerfeld_coefficient_mJ_per_K2_per_mol_of_atoms": 1.81, "density_g_per_cm3": 15.11, "volume_Å3_per_atom": 16.21, "magnetic_order": "none", "formation_energy_with_spin_orbit_eV_per_atom": -0.306, "band_gap_with_spin_orbit_eV": 0.0, "states_at_fermi_level_with_spin_orbit_per_eV_per_atom": 0.74, "dimensions_of_bonding": 3, "is_polar": false, "nearest_neighbours_Å": {"Ni–Rh": 2.5, "Ta–Ni": 2.66}, "neighbours": {"Ta": "2 Ni at 2.66 Å, 2 Rh at 2.66 Å and 11 Ta at 2.78 to 3.33 Å", "Ni": "2 Rh at 2.50 Å and 8 Ta at 2.66 Å", "Rh": "2 Ni at 2.50 Å and 8 Ta at 2.66 Å"}, "lowest_mixture_of_other_formulas": [{"formula": "Ta3Rh", "space_group": "Pm-3n", "share_of_atoms": 0.667, "formation_energy_eV_per_atom": -0.364, "structure_is_by_analogy": true}, {"formula": "Ta2Ni", "space_group": "I4/mcm", "share_of_atoms": 0.2, "formation_energy_eV_per_atom": -0.253, "structure_is_from": "the Materials Project"}, {"formula": "TaNi3", "space_group": "I4/mmm", "share_of_atoms": 0.133, "formation_energy_eV_per_atom": -0.341, "structure_is_from": "the Materials Project"}], "energy_above_that_mixture_meV_per_atom": 42}, "notes_on_the_results": {"notes": ["The relaxed crystal is itself among the listed phases, one built by analogy with a form of Ta₄CoNi.", "No lower state came from starting with parallel or opposed spins."]}, "run_times": {"relaxation_and_ground_state": ["The learned potential PET-OMat, first guess at the structure, which DFT may not use (6 atoms): 8 s on 4 vCPUs (AMD EPYC).", "r²SCAN single point, 12 runs: from 8 s (6 atoms, 7×7×7 k-mesh, light settings) to 42 s (12 atoms, 160 k-points, spin-polarised, light settings) on 4 vCPUs (AMD EPYC), summing to 4.1 min.", "r²SCAN relaxation (6 atoms, 360 k-points, 5 steps): 18 s on 4 vCPUs (AMD EPYC).", "r²SCAN single point with band energies (6 atoms, 8×8×8 k-mesh, bands at 216 k-points): 23 s on 4 vCPUs (AMD EPYC).", "r²SCAN single point with density of states (6 atoms, 6×6×6 k-mesh, 12×12×12 k-mesh for the density of states): 14 s on 4 vCPUs (AMD EPYC).", "r²SCAN+SOC single point with density of states (6 atoms, 6×6×6 k-mesh, 12×12×12 k-mesh for the density of states): 8 s on 16 vCPUs (AMD EPYC).", "Together these used 23 vCPU-minutes."]}}